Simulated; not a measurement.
{"formula": "HfZrO4", "space_group": "P2_1", "property": "point defect", "of": {"defect": "Zr vacancy"}, "method": {"name": "HSE06 supercell at one k-point, with the atoms relaxed from where r²SCAN left them after a search in PBEsol, and corrected for its size", "program": "VASP 6.6.1, with our DFT code for the band gap and the permittivities, and pydefect 0.10.1 for the correction", "known_error": "This sort of defect wasn't checked systematically, but donors' levels deeper than 0.1 eV were 0.3 eV from measured ones on average, and anion vacancies' 0.5 eV; those tests had no relaxation in the hybrid."}, "notes": ["Charges from +4 to −4 were calculated, in a supercell of 96 atoms whose images lie 10.5 Å apart. There, at one mean-value k-point, away from Γ, VASP relaxed 98 defect structures with PBEsol, and then, with r²SCAN, the best at each charge that the defect held. A relaxation stops, often at its first step in the second functional, once it is predicted to gain under 4 meV more in the first or 8 meV in the second, and that gain is counted. One that runs out of steps may have up to 50 meV left. The size correction (after Kumagai and Oba) uses a static permittivity of 20 to 26 by axis.", "At a charge of −2 or above, the vacancy's holes can bond the anions around it in many ways. So further starting structures brought those anions together, or moved one towards the empty site. The most promising new structures, if any, were also relaxed in r²SCAN, and count where it finds them clearly lower. A still lower one isn't ruled out.", "Only the nearest neighbours are listed, so longer bonds may be left out.", "The remaining notes are on the crystal's structure and ground state.", "The gap in r²SCAN is typically 20 to 30% too narrow, by our tests."], "caution": "Some of these results are doubtful; see the notes after them.", "values": {"host_band_gap_eV": 5.74, "stable_charges": null, "transition_levels": [{"charges": "+3/+1", "above_valence_band_eV": null, "below_conduction_band_eV": null}, {"charges": "+1/0", "above_valence_band_eV": 1.07, "below_conduction_band_eV": 4.67}, {"charges": "0/-1", "above_valence_band_eV": 1.53, "below_conduction_band_eV": 4.21}, {"charges": "-1/-2", "above_valence_band_eV": 1.77, "below_conduction_band_eV": 3.96}, {"charges": "-2/-4", "above_valence_band_eV": 1.94, "below_conduction_band_eV": 3.8}]}, "structure": {"cell": {"a": 5.051, "b": 5.078, "c": 5.267, "beta": 90.03}, "sites": [["Hf", "2a", 0.2324, 0, 0.032], ["Zr", "2a", 0.2341, 0.5011, 0.4687], ["O", "2a", 0.0367, 0.2498, 0.7327], ["O", "2a", 0.0386, 0.7501, 0.7709], ["O", "2a", 0.428, 0.1387, 0.3662], ["O", "2a", 0.4338, 0.6433, 0.133]], "relaxed_in": "r²SCAN", "starting_structure": "an ordered model of a disordered alloy, made by putting other elements into a structure from the Materials Project or the Crystallography Open Database and relaxing it with the learned potential PET-OMat"}, "ground_state": {"method": "r²SCAN", "program": "our DFT code", "energy_above_hull_meV_per_atom": 19, "magnetic_order": "none"}, "notes_on_the_results": {"notes": ["VASP then relaxed the perfect cell and ten of the defect's structures in HSE06, on the same lattice. The perfect cell's atoms moved by up to 0.03 Å, which gained 0.05 eV, and the defect's structures were given the same moves beforehand. The valence-band top is the perfect cell's highest level, moved by r²SCAN's step from its k-point to the true top. The gap of 5.74 eV is HSE06's by our DFT code on r²SCAN's structure, plus the 0.03 eV by which relaxing widened it at the cell's k-point. These values leave out spin–orbit coupling, which narrows the ground state's gap by 0.03 eV.", "The study in r²SCAN has these doubts. At a charge of +3, but for the move of the valence-band top to HSE06's, holes are bound hardly more deeply than in the perfect crystal, if at all, and may lie on the host. So that charge isn't counted. The closed shell at a charge of +2 came out unstable beside a stable open one, from whose structure it wasn't started. So a lower form or spin of it may have been missed, and its energy and levels aren't settled. Whether a charge more positive than +2 is stable isn't known, since that turns on an energy that this method can't give. The hybrid started only from its structures, so a level beside a charge of +3 and +2 isn't settled here either.", "With r²SCAN, VASP also ran the states that are stable or nearly so in a larger supercell, of 192 atoms whose images lie 14.3 Å apart, but at a charge of +4, a filled level lies too near an empty one there to be sure that it holds its electrons. So they all keep the first cell's energies, of which that state's is less sure than usual.", "As the Fermi level rises through the gap, the defect's charge seems to go from +3 to +1, then 0, then −1, then −2, then −4. (+3/+1) isn't settled, and came out 1.00 eV above the valence-band top and 4.73 eV below the conduction-band bottom. It takes more than one electron at once (negative U), and there the charge +2 lies 0.46 eV higher. (+1/0) lies 1.07 eV above the valence-band top and 4.67 eV below the conduction-band bottom. (0/−1) lies 1.53 eV above the valence-band top and 4.21 eV below the conduction-band bottom. (−1/−2) lies 1.77 eV above the valence-band top and 3.96 eV below the conduction-band bottom. (−2/−4) lies 1.94 eV above the valence-band top and 3.80 eV below the conduction-band bottom. It takes more than one electron at once (negative U), and there the charge −3 lies 0.19 eV higher.", "Counting from the valence-band top, the study from r²SCAN's energies, in HSE06's gap of 5.71 eV on r²SCAN's structure, has (+4/+3) at 0.11 eV; (+3/+1) at 0.87 eV; (+1/0) at 1.07 eV; (0/−1) at 1.35 eV; (−1/−2) at 1.68 eV; (−2/−4) at 1.77 eV. Not all of that study's levels are settled.", "At a charge of −4, its 7 nearest O (at first 2.04 to 2.28 Å away) move by 0.1 to 0.4 Å outwards. At a charge of −2, one O atom nearby moves 1.0 Å, and then has 1 O at 1.48 Å, while one other O atom moves 0.6 Å away from the site. At a charge of −1, with one unpaired electron and 92% of the atoms' spin on two O, one O atom nearby moves 1.2 Å, and then has 1 O at 1.34 Å, while one other O atom moves 0.6 Å away from the site. At a charge of 0, one O atom nearby moves 1.8 Å, into the empty site, and then has 2 O at 1.44 Å. At a charge of +1, with one unpaired electron and 93% of the atoms' spin on three O, one O atom nearby moves 1.8 Å, into the empty site, and then has 2 O at 1.34 Å.", "At a charge of +4 it can rearrange, but the best such structure that was found misses being stable by 0.02 eV where it comes nearest: one O atom nearby moves 3.0 Å, into the empty site, and then has 2 O at 1.37 Å, and 5 atoms have between them formed 3 O–O bonds of 1.30 to 1.38 Å.", "The defect's own relaxation in HSE06 gained 0.44 eV at +4, 0.16 eV at +3, 0.47 eV at +2, 0.13 eV at +1, 0.09 eV at 0, 0.05 eV at −1, 0.04 eV at −2, 0.03 eV at −3 and 0.02 eV at −4.", "The following capture's numbers are only for information, and aren't settled, since one of its two states isn't counted as stable. At a charge of −2 the defect can capture an electron from the conduction-band bottom, which frees 3.61 eV. The atoms then move, by 5.9 amu^½ Å in mass-weighted distance, and give 4.00 eV to phonons, which is more than that, so it gives off no light. Of that relaxation, 0.25 eV is the correction for the cell's size, mostly for the ions' polarisation beyond it. The motion and its forces are only those within the cell. By the forces that set off that motion, the phonons' mean energy is 25 meV, and so the Huang–Rhys factor is 160. The two states' parabolas cross 0.01 eV up, which is the classical barrier to capture without light. Any error in HSE06's gap passes into these energies. This capture is at the level (−2/−3), 2.13 eV above the valence-band top and 3.61 eV below the conduction-band bottom. That isn't among the levels above, since the state at a charge of −3 misses being stable by 0.19 eV where it comes nearest. In that state, with one unpaired electron and 73% of the atoms' spin on one O, its 7 nearest O (at first 2.04 to 2.28 Å away) move by 0.1 to 0.4 Å outwards.", "HSE06 often makes so wide a gap too narrow, by a few tenths of an eV or, in the widest, by over 2 eV, so levels may lie further from one edge or both than is given, and one just inside the true gap may be missed."]}, "run_times": {"this_property": ["Our DFT code, r²SCAN single point (12 atoms, 90 k-points): 17 s on 4 vCPUs (Intel Xeon Platinum 8488C).", "Our DFT code, HSE06 single point with band energies (12 atoms, 36 k-points, bands at 9 k-points): 2.0 min on 16 vCPUs (AMD EPYC).", "Our DFT code, r²SCAN single point with band energies (12 atoms, 128 k-points, bands at 4 k-points): 21 s on 4 vCPUs (Intel Xeon).", "Our DFT code, r²SCAN DFPT Γ-point phonons, permittivity and Born charges with their ground state (12 atoms, 90 k-points, further k-points of its own for the field's response): 1.8 min on 4 vCPUs (Intel Xeon 6975P-C).", "pydefect, finite-size charge corrections, 122 runs: 2 to 5 s each on 4 vCPUs, summing to 5.4 min.", "Its runs, timed or not, include those on the perfect crystal, and the semilocal search for the defect's structures."]}}